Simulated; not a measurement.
{"formula": "ZnTe", "space_group": "F-43m", "property": "a dopant's or impurity's charge states, levels and formation energy", "of": {"defect": "Co on Zn's site"}, "series": ["Guests on Zn's site in ZnTe (F-43m)", "Co on Zn's site in different crystals"], "results": {"r²SCAN+rVV10": {"method": {"name": "r²SCAN+rVV10 supercell at one k-point, searched from several starting structures in PBEsol, corrected for its size, and set against HSE06's band edges, with the energies of the states that are stable or nearly so from a larger supercell of 128 atoms", "program": "VASP 6.6.1 for the supercells and the alignment of the band edges, and our DFT code for the host's permittivities, gap in HSE06 and competing phases, with our own scripts for the search, the relaxations and the size correction", "known_error": "As it's run here, against 45 measured levels of 3d metals on a site (19 in Si or Ge), this method was 0.21 eV off on average, or 17% of the gap (101% at worst), and mostly too high, where guessing mid-gap is 24% off. Any that it didn't find in the gap (8) count as at its edge. That missed our pass mark, since it often mistook the change from one guest to another. As it's run here, 30 levels of 3d metals were 0.19 eV from measured ones on average, or 22% of their mean depth, and mostly too high. Any that it didn't find in the gap (1) count as at its edge. The tests of the method as it's run here weren't blind: the calculation, and our rules for which values count, were refined after results on those cases had been seen, though nothing was fitted to them. With earlier builds and no larger supercell, a blind test passed our mark on 28 levels of Ti to Cu, nearly all in tetrahedral semiconductors, whose depths were 0.18 eV from measured ones on average (21% of the mean depth), though both in gaps of over 3.5 eV were 0.8 eV too high. Formation energies were checked only for 8 interstitial 3d metals in Si, and were 0.43 eV (16%) from measured ones on average, and mostly too low.", "formation_energies": "They are VASP's, all shifted by under 0.01 eV, which is our DFT code's difference from it on single points at a charge of 0, each with its own elements. That is because VASP's PAW files here are lighter."}, "values": {"host_band_gap_in_HSE06_eV": 2.32, "stable_charges": [0, -1], "transition_levels": [{"charges": "0/-1", "above_valence_band_eV": 1.42, "below_conduction_band_eV": 0.9}], "formation_energy_with_fermi_level_at_valence_band_top_eV": {"0": 0.38, "-1": 1.8, "-2": 4.83}, "formation_energy_with_fermi_level_in_mid_gap_eV": 0.38, "growth_for_these_energies": {"favours_the_defect": "most", "chemical_potentials_from_elements_at_0_K_eV": {"Co": 0.0, "Zn": -0.76}, "in_equilibrium_with": ["elemental Co", "solid CoTe₂ from the Materials Project"]}, "unpaired_electrons": {"0": 3, "-1": 2}, "capture_of_a_carrier": {"charge_before": -1, "captures": "hole", "zero_phonon_line_eV": 1.42, "relaxation_energy_eV": 0.16, "mean_phonon_energy_meV": 17, "huang_rhys_factor": 9.0, "classical_barrier_to_nonradiative_capture_eV": 2.57, "emission_peak_if_radiative_eV": 1.26, "emission_width_at_300_K_eV": 0.22}}, "bader_charges": {"method": "Bader's partition of r²SCAN+rVV10's density in our DFT code, on VASP's structures and spins, in units of e. They are usually much smaller than formal charges.", "by_the_cell's_charge": {"0": {"guest": 0.59, "atom_that_it_replaces": 0.6, "nearest_neighbours": [{"element": "Te", "count": 4, "mean_charge": -0.6, "in_the_perfect_crystal": -0.6}]}, "−1": {"guest": 0.35, "atom_that_it_replaces": 0.6, "nearest_neighbours": [{"element": "Te", "count": 4, "mean_charge": -0.6, "in_the_perfect_crystal": -0.6}]}}}, "second_code": {"method": "Our DFT code repeated the stable states in r²SCAN+rVV10 as single points on VASP's structures and spins, with its own PAW files and its own energies of the elements. It then searched each for a lower electronic state, with the spin free and the atoms held. The structures, the band edges, any change in a larger supercell and any hydrogen-like estimate are taken from the first calculation, so those aren't checked.", "levels_above_valence_band": {"(0/−1)": {"VASP_eV": 1.42, "dft_eV": 1.42, "difference_as_percent_of_the_gap": 0.2}}, "formation_energy_from_the_elements_in_mid_gap": {"VASP_eV": 1.15, "dft_eV": 1.14, "difference_as_percent": -0.3}, "search_by_charge": {"0": "It found no state more than 0.05 eV lower.", "−1": "It found no state more than 0.05 eV lower."}}}, "HSE06": {"method": {"name": "HSE06 supercell at one k-point, with the atoms relaxed from where r²SCAN+rVV10 left them after a search in PBEsol, and corrected for its size, with r²SCAN+rVV10's changes of energy in a larger supercell of 128 atoms", "program": "Our DFT code, after the semilocal runs in VASP 6.6.1, with our own scripts for the search, the relaxations and the size correction", "known_error": "As it's run here, against 45 measured levels of 3d metals on a site (19 in Si or Ge), this method was 0.18 eV off on average, or 16% of the gap (101% at worst), where guessing mid-gap is 24% off. Any that it didn't find in the gap (7) count as at its edge. That missed our pass mark, since it often mistook the change from one guest to another. As it's run here, 30 levels of 3d metals were 0.18 eV from measured ones on average, or 21% of their mean depth. Any that it didn't find in the gap (5) count as at its edge. The tests of the method as it's run here weren't blind: the calculation, and our rules for which values count, were refined after results on those cases had been seen, though nothing was fitted to them."}, "values": {"host_band_gap_eV": 2.32, "stable_charges": [0, -1], "transition_levels": [{"charges": "0/-1", "above_valence_band_eV": 1.57, "below_conduction_band_eV": 0.75}], "capture_of_a_carrier": {"charge_before": -1, "captures": "hole", "zero_phonon_line_eV": 1.57, "relaxation_energy_eV": 0.2, "mean_phonon_energy_meV": 18, "huang_rhys_factor": 11.4, "classical_barrier_to_nonradiative_capture_eV": 2.35, "emission_peak_if_radiative_eV": 1.37, "emission_width_at_300_K_eV": 0.24}}}, "DD-RSH-CAM": {"method": {"name": "DD-RSH-CAM supercell at one k-point, with the atoms relaxed from where r²SCAN+rVV10 left them after a search in PBEsol, and corrected for its size, with r²SCAN+rVV10's changes of energy in a larger supercell of 128 atoms", "program": "Our DFT code, after the semilocal runs in VASP 6.6.1, with our own scripts for the search, the relaxations and the size correction", "known_error": "As it's run here, against 42 measured levels of 3d metals on a site (19 in Si or Ge), this method was 0.23 eV off on average, or 19% of the gap (89% at worst), where guessing mid-gap is 24% off. Any that it didn't find in the gap (7) count as at its edge. That missed our pass mark, since it often mistook the change from one guest to another. It gave no value for 3 more. As it's run here, 27 levels of 3d metals were 0.44 eV from measured ones on average, or 51% of their mean depth. We count that as a miss. Any that it didn't find in the gap (7) count as at its edge. It gave no value for 3 more, which may be the harder ones. The tests of the method as it's run here weren't blind: the calculation, and our rules for which values count, were refined after results on those cases had been seen, though nothing was fitted to them."}, "values": {"host_band_gap_eV": 2.81, "stable_charges": [0, -1], "transition_levels": [{"charges": "0/-1", "above_valence_band_eV": 2.79, "below_conduction_band_eV": 0.02}]}}}, "agreement": "The functionals r²SCAN+rVV10, HSE06 and DD-RSH-CAM agree that this defect can turn negative (an acceptor level), and that it is stable at a charge of 0 and −1. A level counts here however deep it is, and needn't dope the crystal. The one level that can be compared is (0/−1): r²SCAN+rVV10, HSE06 and DD-RSH-CAM put it 61%, 68% and 99% of the way up their gaps, and differ by 38% of the gap. These results aren't independent: the hybrids start from r²SCAN+rVV10's structures and spins, or from each other's, and try no other charge, and r²SCAN+rVV10 takes HSE06's band edges.", "formation_energy_from_the_elements_in_mid_gap": {"about": "The guest comes from its element at 0 K, and any atom that it replaces returns to its own, so no compound limits their chemical potentials. The Fermi level is in the middle of HSE06's gap, and each method has its own lowest charge there. The elements have r²SCAN's structures and magnetic orders in each method, but for weak moments and moves worth under 0.05 eV, and any change that r²SCAN found in a larger supercell is added in each. Unless it's noted otherwise, the r²SCAN and rev-vdW-DF2 values are VASP's, shifted by our DFT code's difference from it on single points in r²SCAN. The HSE06 value comes from the same code and supercells as its levels, with no dispersion forces. The rev-vdW-DF2 value comes from single points in VASP on r²SCAN's structures and spins, at each charge within 0.5 eV of the lowest in r²SCAN. HSE06's and rev-vdW-DF2's formation energies haven't been checked against measurements. HSE06's value rests on elemental Co, and a hybrid is poorly suited to a magnetic metal.", "r²SCAN+rVV10": {"program": "VASP, shifted towards our DFT code", "charge": 0, "energy_eV": 1.14}, "HSE06": {"program": "our DFT code", "charge": 0, "energy_eV": 0.28, "by_charge_with_fermi_level_at_valence_band_top_eV": {"0": 0.28, "−1": 1.85}}, "rev-vdW-DF2": {"program": "VASP, shifted towards our DFT code", "charge": 0, "energy_eV": 1.55}, "agreement": {"on_the_sign": "they agree", "spread_eV": 1.27, "spread_as_percent_of_the_mean_size": 128}}, "explaining_quantities": {"about": "These are for the first supercell, and the charges that came out stable, except those whose energy is only an estimate. Each functional relaxes from the last one's structure, and stops once it's predicted to gain under 8 meV more (16 in r²SCAN, after its first step), so distances may be a few hundredths of an Å off its own minimum, or still the last one's. One k-point can split bonds that should be equal, by as much as 6% for a soft centre in a narrow gap, and so a splitting of that size doesn't show a real distortion. A guest's move off its site may be false too. Orbitals are Kohn–Sham ones at the supercell's one k-point, which misses the band edges, and count from that functional's own valence-band top with no correction for the cell's charge, so they aren't transition levels. The nearest atoms needn't all be bonded.", "host_band_edges_on_r²SCAN+rVV10's_structure_with_the_mean_potentials_aligned": {"r²SCAN+rVV10": {"valence_band_top_eV": 0.0, "conduction_band_bottom_eV": 1.84}, "HSE06": {"valence_band_top_eV": -0.28, "conduction_band_bottom_eV": 2.05}}, "host_static_permittivity_in_r²SCAN_principal_values": [10.3, 10.3, 10.3], "r²SCAN+rVV10": {"moments_and_shares": "within VASP's atomic spheres", "nearest_atoms_of_the_replaced_atom_Å": {"Te": [2.63, 2.63, 2.64, 2.64]}, "by_charge": {"0": {"nearest_atoms_Å": {"Te": [2.6, 2.6, 2.6, 2.61]}, "guest_off_its_site_Å": 0.05, "largest_move_of_a_host_atom_Å": 0.05, "the_cell's_moment_μB": 3, "moment_on_the_guest_μB": 2.35, "highest_filled_orbital": {"eV": -0.02, "percent_on_the_guest": 4}, "lowest_empty_orbital": {"eV": 1.18, "percent_on_the_guest": 80}}, "-1": {"nearest_atoms_Å": {"Te": [2.56, 2.56, 2.59, 2.59]}, "guest_off_its_site_Å": 0.1, "largest_move_of_a_host_atom_Å": 0.11, "the_cell's_moment_μB": 2, "moment_on_the_guest_μB": 1.84, "highest_filled_orbital": {"eV": 0.95, "percent_on_the_guest": 84}, "lowest_empty_orbital": {"eV": 2.54, "percent_on_the_guest": 46}}}}, "HSE06": {"moments_and_shares": "Hirshfeld's and Voronoi's, in our DFT code", "nearest_atoms_of_the_replaced_atom_Å": {"Te": [2.63, 2.63, 2.64, 2.64]}, "by_charge": {"0": {"nearest_atoms_Å": {"Te": [2.62, 2.62, 2.62, 2.62]}, "guest_off_its_site_Å": 0.04, "largest_move_of_a_host_atom_Å": 0.03, "the_cell's_moment_μB": 3, "moment_on_the_guest_μB": 2.59, "highest_filled_orbital": {"eV": -0.1, "percent_on_the_guest": 2}, "lowest_empty_orbital": {"eV": 2.21, "percent_on_the_guest": 70}}, "-1": {"nearest_atoms_Å": {"Te": [2.57, 2.57, 2.6, 2.6]}, "guest_off_its_site_Å": 0.12, "largest_move_of_a_host_atom_Å": 0.11, "the_cell's_moment_μB": 2, "moment_on_the_guest_μB": 1.9, "highest_filled_orbital": {"eV": 0.57, "percent_on_the_guest": 66}, "lowest_empty_orbital": {"eV": 3.15, "percent_on_the_guest": 1}}}}, "DD-RSH-CAM": {"moments_and_shares": "Hirshfeld's and Voronoi's, in our DFT code", "nearest_atoms_of_the_replaced_atom_Å": {"Te": [2.63, 2.63, 2.64, 2.64]}, "by_charge": {"0": {"nearest_atoms_Å": {"Te": [2.65, 2.65, 2.65, 2.65]}, "guest_off_its_site_Å": 0.03, "largest_move_of_a_host_atom_Å": 0.03, "the_cell's_moment_μB": 3, "moment_on_the_guest_μB": 2.83, "highest_filled_orbital": {"eV": -0.11, "percent_on_the_guest": 1}, "lowest_empty_orbital": {"eV": 3.4, "percent_on_the_guest": 22}}, "-1": {"nearest_atoms_Å": {"Te": [2.59, 2.59, 2.63, 2.63]}, "guest_off_its_site_Å": 0.12, "largest_move_of_a_host_atom_Å": 0.08, "the_cell's_moment_μB": 2, "moment_on_the_guest_μB": 1.98, "highest_filled_orbital": {"eV": 0.46, "percent_on_the_guest": 61}, "lowest_empty_orbital": {"eV": 3.55, "percent_on_the_guest": 0}}}}}, "structure": {"host": {"relaxed_in": "r²SCAN+rVV10", "relaxed_by": "our DFT code", "cell": {"a": 6.081}, "sites": [["Zn", "4a", 0, 0, 0], ["Te", "4c", 0.25, 0.25, 0.25]], "starting_structure": "a measured one from the Crystallography Open Database"}, "defect_in_r²SCAN+rVV10": {"supercell_vectors_Å": [[9.122, 0.0, -9.122], [0.0, 9.122, -9.122], [9.122, 9.122, 0.0]], "the_16_nearest_atoms_from_the_guest_by_charge_Å": {"0": [["Te", -1.51, -1.47, 1.51], ["Te", 1.52, -1.47, -1.51], ["Te", -1.49, 1.53, -1.49], ["Te", 1.49, 1.53, 1.49], ["Zn", 0.0, -2.99, -3.04], ["Zn", -3.04, -3.0, 0.0], ["Zn", 3.05, -3.0, 0.01], ["Zn", 0.01, -2.99, 3.05], ["Zn", -3.03, 0.06, -3.03], ["Zn", 3.04, 0.06, 3.04], ["Zn", 3.04, 0.06, -3.04], ["Zn", -3.04, 0.06, 3.04], ["Zn", 0.0, 3.08, -3.03], ["Zn", -3.03, 3.08, 0.01], ["Zn", 3.04, 3.08, 0.0], ["Zn", 0.0, 3.08, 3.04]], "-1": [["Te", 1.52, 1.39, 1.52], ["Te", -1.54, 1.36, -1.53], ["Te", -1.48, -1.57, 1.44], ["Te", 1.44, -1.57, -1.48], ["Zn", 3.02, 2.92, 0.02], ["Zn", 0.02, 2.92, 3.03], ["Zn", -0.06, 2.91, -3.04], ["Zn", -3.04, 2.91, -0.05], ["Zn", 2.99, -0.14, -3.02], ["Zn", -3.02, -0.14, 3.0], ["Zn", 3.03, -0.09, 3.04], ["Zn", 2.99, -3.11, -0.05], ["Zn", -0.06, -3.11, 2.99], ["Zn", -3.06, -0.09, -3.06], ["Zn", 0.03, -3.11, -3.02], ["Zn", -3.02, -3.11, 0.03]]}}}, "notes": {"on all the methods": ["Charges from +3 to −3 were calculated, in a supercell of 54 atoms whose images lie 12.9 Å apart. There, at one mean-value k-point, away from Γ, VASP relaxed 44 defect structures with PBEsol, and then, with r²SCAN+rVV10, the best at each charge that the defect held. A relaxation stops, often at its first step in the second functional, once it is predicted to gain under 4 meV more in the first or 8 meV in the second (16 after its first step), and that gain is counted. One that runs out of steps may have up to 50 meV left. The size correction (after Kumagai and Oba) uses a static permittivity of 10.3. Of the structures in PBEsol, 8 began from random distortions, at charges of 0 and −1. Where PBEsol left other forms near the best there, the lowest few were relaxed in r²SCAN+rVV10 too. That stage found no clearly lower state that is counted.", "Only the nearest neighbours are listed, so longer bonds may be left out.", "Every value leaves out spin–orbit coupling, which in r²SCAN+rVV10 narrows the host's gap by 0.27 eV (15%).", "The host was relaxed with its symmetry kept. On a coarser k-mesh that both codes took, VASP's gap with the supercell's PAW files differs from our DFT code's in HSE06 by −0.140 eV (−6.0%), and in DD-RSH-CAM by −0.109 eV (−3.9%). The conduction-band bottom is set by our DFT code's gap, so depths below it from VASP's cells would change by as much against VASP's own.", "DD-RSH-CAM's share of exact exchange comes from the electronic permittivity in r²SCAN, and wasn't made self-consistent. Fitted to the screening in the random-phase approximation on r²SCAN's bands, its inverse range is 1.19 Å⁻¹.", "The search can still miss a lower structure. In 91 settled defects of a random sample, twelve further random starting structures at each charge that they held lowered the least energy at some Fermi level by over 0.1 eV in 11, in r²SCAN's first supercell. The median of those falls was 0.4 eV (17% of the gap), and the largest 1.9 eV. Counting unstable charges too, 27 of 424 states fell by over 0.1 eV. This record's values include no such further random structures.", "To scale any error here, 0.1 eV is 4.3% of this crystal's gap in HSE06. The tests and other runs of ours that the methods' notes cite mostly used earlier builds of the programs."], "on r²SCAN+rVV10": ["Aligned by the mean electrostatic potential, HSE06's valence-band top lies 0.28 eV below r²SCAN+rVV10's, and its conduction-band bottom 0.21 eV above r²SCAN+rVV10's, whose gap is 1.84 eV with the supercell's settings. Unless it is said below, a deep level stays put while those edges move, so its depth changes by that edge's shift.", "With r²SCAN+rVV10, VASP also relaxed the states that are stable or nearly so in a larger supercell, of 128 atoms whose images lie 17.2 Å apart, and corrected them likewise. That changed their energies by 0.00 eV at 0 and +0.03 eV at −1. The results include those changes, while the structures and the relaxation that follows a capture are the first cell's. Any other charge takes the change of the nearest one that was repeated. Counting from the valence-band top, the first cell alone gave (0/−1) at 1.39 eV.", "At a charge of 0, with three unpaired electrons and 88% of the atoms' spin on one Co, it has 4 Te at 2.60 Å, where Zn had 4 Te at 2.63 Å. At a charge of −1, with two unpaired electrons and 96% of the atoms' spin on one Co, it has 4 Te at 2.56 to 2.59 Å, where Zn had 4 Te at 2.63 Å.", "At a charge of −1 the defect can capture a hole from the valence-band top, which frees 1.42 eV. The atoms then move, by 2.7 amu^½ Å in mass-weighted distance, and give 0.16 eV to phonons, so the emission peaks at 1.26 eV. Of that relaxation, 0.05 eV is the correction for the cell's size, mostly for the ions' polarisation beyond it. The motion and its forces are only those within the cell. By the forces that set off that motion, the phonons' mean energy is 17 meV, and so the Huang–Rhys factor is 9.0. That makes the band 0.12 eV wide at half its height in the cold, and 0.22 eV at 300 K. The two states' parabolas cross 2.6 eV up, which is the classical barrier to capture without light. Any error in HSE06's gap passes into these energies. Stiff modes rule the phonons' mean energy, so the Huang–Rhys factor is a lower bound. This isn't the light of a transition within Co's own d or f shells, which wasn't calculated. In our tests of an earlier version of this method in GaN, emission peaks were 0.15 to 0.9 eV too low, or 4 to 26% of its gap.", "Where Co has a partly filled d or f shell, its levels are less sure, since r²SCAN misplaces such a shell.", "With the Fermi level at the valence-band top, the formation energy is 8.17 eV at a charge of −3. By these runs that charge is never stable, and in a larger cell the defect may not keep it.", "No formation energy is given at a charge of +3, where the spin that lay lowest in PBEsol had some of its charge in a band, so that the one that was kept may be an excited state.", "With the Fermi level less than 0.52 eV below the conduction-band bottom its energy is below zero, so it would form until it had pushed the Fermi level back.", "The chemical potentials rest on energies at 0 K in r²SCAN+rVV10, by our DFT code, of the elements, the host and any competing phases, each relaxed within its symmetry and searched for lower magnetic states in small cells. Those phases were picked from lists of known and predicted crystals by earlier calculations and learned potentials' estimates, so one may have been missed. Unmeasured cells that seem to be only the host with a little of the guest weren't counted."], "on HSE06": ["Our DFT code then relaxed the perfect cell and six of the defect's structures in HSE06, on the same lattice but without dispersion forces. The perfect cell's atoms hardly moved. The valence-band top is the perfect cell's highest level, moved by HSE06's step from its k-point to the true top, and the gap of 2.3 eV is HSE06's by our DFT code.", "At each structure's end our DFT code searched for a lower electronic state, with the net spin free. The atoms were held in that search, so it can miss a state that is lower only once they have moved. At a charge of +3 it found a state 1.15 eV lower, with a net moment of 2.0 μB, which isn't counted, since a carrier is in a band or a wide orbital there, which gains too much by exchange with itself in so small a cell. At a charge of −3 it found a state 0.07 eV lower, with a net moment of 0.0 μB, which isn't counted, since a carrier is in a band or a wide orbital there, which gains too much by exchange with itself in so small a cell.", "With r²SCAN+rVV10, VASP also relaxed the states that are stable or nearly so in a larger supercell, of 128 atoms whose images lie 17.2 Å apart, and corrected them likewise. That changed their energies by 0.00 eV at 0 and +0.03 eV at −1. HSE06 wasn't run in that cell, and its energies at those charges are given the same changes. Any other charge takes the change of the nearest one that was repeated.", "As the Fermi level rises through the gap, the defect's charge goes from 0 to −1. (0/−1) lies 1.57 eV above the valence-band top and 0.75 eV below the conduction-band bottom. No positive state was found to be stable in the gap.", "Counting from the valence-band top, the study from r²SCAN+rVV10's energies, in the same gap, has (0/−1) at 1.42 eV.", "At a charge of 0, with three unpaired electrons and 86% of the atoms' spin on one Co, it has 4 Te at 2.62 Å, where Zn had 4 Te at 2.63 Å. At a charge of −1, with two unpaired electrons and 94% of the atoms' spin on one Co, it has 4 Te at 2.57 to 2.60 Å, where Zn had 4 Te at 2.63 Å.", "The defect's own relaxation in HSE06 gained 0.04 eV at +3, 0.01 eV at 0, 0.01 eV at −1, 0.01 eV at −2 and 0.01 eV at −3.", "At a charge of −1 the defect can capture a hole from the valence-band top, which frees 1.57 eV. The atoms then move, by 2.9 amu^½ Å in mass-weighted distance, and give 0.20 eV to phonons, so the emission peaks at 1.37 eV. Of that relaxation, 0.06 eV is the correction for the cell's size, mostly for the ions' polarisation beyond it. The motion and its forces are only those within the cell. By the forces that set off that motion, the phonons' mean energy is 18 meV, and so the Huang–Rhys factor is 11. That makes the band 0.14 eV wide at half its height in the cold, and 0.24 eV at 300 K. The two states' parabolas cross 2.3 eV up, which is the classical barrier to capture without light. Any error in HSE06's gap passes into these energies. Stiff modes rule the phonons' mean energy, so the Huang–Rhys factor is a lower bound. This isn't the light of a transition within Co's own d or f shells, which wasn't calculated. This hybrid's light, as it's calculated here, wasn't checked against measurement.", "Where Co has a partly filled d or f shell, its levels are less sure, since its starting structures and spins come from semilocal functionals, and a hybrid too can misplace such a shell."], "on DD-RSH-CAM": ["Our DFT code then relaxed the perfect cell and six of the defect's structures in DD-RSH-CAM, on the same lattice but without dispersion forces. The perfect cell's atoms hardly moved. The valence-band top is the perfect cell's highest level, moved by DD-RSH-CAM's step from its k-point to the true top, and the gap of 2.8 eV is DD-RSH-CAM's by our DFT code. DD-RSH-CAM's share of exact exchange falls from 100% at short range to 13% at long range, which is the inverse of the crystal's electronic permittivity, and is half way between at 0.4 Å.", "At each structure's end our DFT code searched for a lower electronic state, with the net spin free. The atoms were held in that search, so it can miss a state that is lower only once they have moved. For the states that count it found none more than 0.03 eV lower.", "With r²SCAN+rVV10, VASP also relaxed the states that are stable or nearly so in a larger supercell, of 128 atoms whose images lie 17.2 Å apart, and corrected them likewise. That changed their energies by 0.00 eV at 0 and +0.03 eV at −1. DD-RSH-CAM wasn't run in that cell, and its energies at those charges are given the same changes. Any other charge takes the change of the nearest one that was repeated.", "As the Fermi level rises through the gap, the defect's charge goes from 0 to −1. (0/−1) lies 2.79 eV above the valence-band top and 0.02 eV below the conduction-band bottom. No positive state was found to be stable in the gap.", "Counting from the valence-band top, the study from r²SCAN+rVV10's energies, in HSE06's gap of 2.3 eV, has (0/−1) at 1.42 eV. That puts (0/−1) 0.90 eV below HSE06's conduction-band bottom.", "At a charge of 0, with three unpaired electrons and 94% of the atoms' spin on one Co, it has 4 Te at 2.65 Å, where Zn had 4 Te at 2.63 Å. At a charge of −1, with two unpaired electrons and 97% of the atoms' spin on one Co, it has 4 Te at 2.59 to 2.63 Å, where Zn had 4 Te at 2.63 Å.", "In DD-RSH-CAM some of the charge is in a band at a charge of +3, −2 and −3, so those are left out.", "The defect's own relaxation in DD-RSH-CAM gained 0.04 eV at 0 and 0.02 eV at −1.", "Where Co has a partly filled d or f shell, its levels are less sure, since its starting structures and spins come from semilocal functionals, and a hybrid too can misplace such a shell.", "The level (0/−1) lies so near the conduction-band bottom that the charge −1 may not be stable."]}, "run_times": ["HSE06 single point, with a search for lower states, in our DFT code (54 atoms): 14 s on one H200.", "HSE06 relaxation, with a search for lower states, in our DFT code (54 atoms): 11 s on one H100.", "HSE06 band edges of the host in our DFT code (2 atoms): 5 s on 16 vCPUs (AMD EPYC).", "HSE06 relaxation, with a search for lower states, in our DFT code, 6 runs (54 atoms): 1,076 to 4,727 s each on 8 vCPUs (AMD EPYC, Intel Xeon).", "DD-RSH-CAM single point, with a search for lower states, in our DFT code (54 atoms): 19 s on one H200.", "DD-RSH-CAM relaxation, with a search for lower states, in our DFT code (54 atoms): 18 s on one H200.", "DD-RSH-CAM band edges of the host in our DFT code (2 atoms): 7 s on 16 vCPUs (AMD EPYC).", "DD-RSH-CAM relaxation, with a search for lower states, in our DFT code, 6 runs (54 atoms): 1,550 to 21,901 s each on 8 vCPUs (AMD EPYC, Intel Xeon).", "HSE06 single point, with a search for lower states, in our DFT code (54 atoms): 1,697 s on 8 vCPUs (Intel Xeon).", "HSE06 single point of a reference in our DFT code, 2 runs (2 atoms): 23 to 239 s each on 8 vCPUs (AMD EPYC).", "r²SCAN+rVV10 single point, with a search for lower states, in our DFT code, 3 runs (54 atoms): 60 to 291 s each on 8 vCPUs (AMD EPYC, Intel Xeon).", "r²SCAN+rVV10 single point of a reference in our DFT code, 2 runs (2 atoms): 4 to 22 s each on 8 vCPUs (AMD EPYC)."]}